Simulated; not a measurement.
{"formula": "BaZn3(BO3)2F2", "space_group": "P-3", "property": "vacancy", "of": {"defect": "Zn vacancy", "site": ["Zn", "2d", "1/3", "2/3", 0.289], "charge": 0}, "method": {"name": "r²SCAN supercell, relaxed in a fixed cell", "program": "dft", "known_error": "In 25 pure metals the vacancy's energy was 0.3 eV from the measured one on average and up to 1.1 eV off, and five vacancies other than O's in compounds with a gap were 0.2 to 1.1 eV too low; no alloy or metallic compound was checked, and of magnetic compounds only two oxides, whose O vacancies were 0.3 and 0.9 eV too high."}, "notes": ["It is in a supercell of 126 atoms that repeats every 11.4 Å.", "In the compound the chemical potential of Zn is at most its element's, and wherever it is lower, the vacancy costs less by as much.", "Only the neutral defect was calculated, though in a crystal with a gap a charged one may cost less.", "An element's sites are numbered in the order in which the structure lists them.", "The remaining notes are on the crystal's structure and ground state.", "The gap in r²SCAN is typically 20 to 30% too narrow, by our tests."], "caution": "Some of these results are doubtful; see the notes after them.", "values": {"formation_energy_with_its_atom_put_in_its_element_eV": 6.18, "the_same_with_no_atom_moved_eV": 6.75, "element_as": "hcp Zn (space group P6_3/mmc)", "change_of_net_moment_muB": 2.0}, "structure": {"cell": {"a": 4.89, "c": 7.695}, "sites": [["Ba", "1a", 0, 0, 0], ["Zn", "1b", 0, 0, 0.5], ["Zn", "2d", "1/3", "2/3", 0.289], ["B", "2d", "1/3", "2/3", 0.6718], ["O", "6g", 0.0721, 0.3683, 0.67], ["F", "2d", "1/3", "2/3", 0.0318]], "relaxed_in": "r²SCAN", "starting_structure": "a calculated one from the Open Quantum Materials Database"}, "ground_state": {"method": "r²SCAN", "program": "dft", "energy_above_hull_meV_per_atom": 12, "magnetic_order": "none"}, "notes_on_the_results": {"notes": ["Of the sites that DFT relaxed, the cheapest is Zn2.", "Relaxing moves the nearest atoms: 3 O by 0.06 Å outwards; 1 F by 0.29 Å outwards.", "The crystal's gap in r²SCAN is 4.35 eV, and the vacancy leaves 2.0 empty states in it, about 0.4 eV above the valence band. Its filled levels lie up to about 0.1 eV above the valence band.", "Many real oxides, nitrides and halides trap a hole on one or two anions beside a cation's vacancy, and a functional without exact exchange tends to spread it. So such a vacancy's empty levels may lie much deeper in the gap, and nothing here shows that it is a shallow acceptor.", "A learned potential (PET-OMat) gave DFT its first guesses, and found no other low minimum by pushing the atoms around this vacancy. Four further starting structures for DFT had a new bond between two of the vacancy's anions. Those gave no clearly lower form. Also relaxed: Zn1 from its first guess, 0.94 eV higher (its largest move is O's 0.25 Å); Zn2 from a starting structure with bonded anions, 1.13 eV higher (its largest move is F's 1.68 Å, its shortest new contact is F–O at 1.45 Å and its highest filled level lies about 0.6 eV above the valence band); Zn1 from a starting structure with bonded anions, 2.00 eV higher (its largest move is O's 1.74 Å and its shortest new contact is O–O at 1.46 Å); Zn1 from a starting structure with bonded anions, 2.47 eV higher."]}, "run_times": {"this_property": ["The learned potential PET-OMat, relaxations of a supercell with a vacancy (125 atoms, 2 defect positions): 3.2 min on 16 vCPUs (AMD EPYC).", "r²SCAN relaxation in a fixed cell, 10 runs (4 k-points): from 17 s (125 atoms, 5 steps) to 3.1 min (125 atoms, 20 steps) on 16 vCPUs, summing to 11 min.", "r²SCAN single point, 21 runs (125 atoms, spin-polarised): from 19 s (4 k-points) to 1.9 min (3×3×3 k-mesh) on 16 vCPUs, summing to 17 min.", "r²SCAN single point, 2 runs (14 atoms): 5 s (36 k-points) and 11 s (243 k-points) on 4 vCPUs (AMD EPYC).", "Together these used 8.4 vCPU-hours.", "Its runs, timed or not, include those on the perfect crystal, but not any shared ones behind its element's energy."]}}